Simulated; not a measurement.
{"formula": "CdBe2Se3", "space_group": "Fdd2", "property": "point defect", "of": {"defect": "Li on Cd's site"}, "method": {"name": "HSE06 supercell at one k-point, with the atoms held where r²SCAN left them after a search in PBEsol, and corrected for its size", "program": "VASP 6.6.1, with our DFT code for the band gap and the permittivities, and pydefect 0.10.1 for the correction", "known_error": "Only two deep acceptors' levels were checked, which were 0.06 and 0.13 eV deeper than measured; it binds localised holes less deeply than our study in r²SCAN, by up to 2 eV in the widest gaps."}, "notes": ["Charges from +1 to −1 were calculated, in a supercell of 72 atoms whose images lie 10.8 Å apart. There, at one mean-value k-point, away from Γ, VASP relaxed eight defect structures with PBEsol, and then, with r²SCAN, the best at each charge that the defect held. A relaxation stops, often at its first step in the second functional, once it is predicted to gain under 4 meV more in the first or 8 meV in the second, and that gain is counted. One that runs out of steps may have up to 50 meV left. The size correction (after Kumagai and Oba) uses a static permittivity of 8.8 to 9.3 by axis.", "Only the nearest neighbours are listed, so longer bonds may be left out.", "The remaining notes are on the crystal's structure and ground state.", "The gap in r²SCAN is typically 20 to 30% too narrow, by our tests."], "caution": "Some of these results are doubtful; see the notes after them.", "values": {"host_band_gap_eV": 3.34, "stable_charges": [0, -1], "further_charges_may_be_stable": true, "transition_levels": [{"charges": "0/-1", "above_valence_band_eV": null, "below_conduction_band_eV": null}]}, "structure": {"cell": {"a": 7.817, "b": 23.376, "c": 10.769}, "sites": [["Cd", "16b", 0.0056, 0.172, 0], ["Be", "8a", 0, 0, 0.0007], ["Be", "8a", 0, 0, 0.4989], ["Be", "16b", 0.0016, 0.1649, 0.4972], ["Se", "16b", 0.0033, 0.2635, 0.1389], ["Se", "16b", 0.0268, 0.4243, 0.6218], ["Se", "16b", 0.0283, 0.082, 0.6102]], "relaxed_in": "r²SCAN", "starting_structure": "a calculated one from the Alexandria database"}, "ground_state": {"method": "r²SCAN", "program": "our DFT code", "energy_above_hull_meV_per_atom": 52, "magnetic_order": "none"}, "notes_on_the_results": {"notes": ["VASP then ran HSE06 on two of the defect's structures and on the perfect cell, with the atoms held. Those are the states that were stable in r²SCAN or might become so, and the hybrid hasn't tested any other charge. The valence-band top is the perfect cell's highest level, moved by r²SCAN's step from its k-point to the true top, and the gap of 3.3 eV is HSE06's by our DFT code.", "As the Fermi level rises through the gap, the defect's charge goes from 0 to −1. (0/−1) isn't settled: at a charge of 0, the study in r²SCAN, with self-interaction taken out, traps its hole, and the hybrid binds it less than that study does, and by under 0.6 eV if at all, on a structure from that study. It isn't known whether the defect can turn positive.", "Counting from the valence-band top, the study from r²SCAN's energies, in the same gap, has (0/−1) at 0.32 eV. That study's energy at a charge of 0 isn't plain r²SCAN's, whose self-interaction tends to spread a carrier. The trapped hole's energy is taken from its orbital, as calculated in the same structure without that carrier.", "At a charge of −1, it has 4 Se at 2.48 to 2.51 Å, where Cd had 4 Se at 2.61 Å.", "With self-interaction taken out, the study in r²SCAN traps a hole 0.32 eV from the valence-band top, at a charge of 0. Methods can differ by half an eV or more on such a carrier, even on one structure.", "These further numbers aren't settled. A state at a charge of 0 isn't counted, since a carrier is bound less than in r²SCAN with its self-interaction taken out. If it is counted, then by HSE06's own states, at 0 and −1, (0/−1) lies 0.04 eV above the valence-band top. The energy of so spread a hole depends on the cell. At its one k-point, the perfect crystal's highest filled level lies 0.14 eV below the valence-band top, and the hole gains up to 0.09 eV by exchange with itself.", "No starting structure put a second hole into the first one's distortion, so a state with two may lie lower than any here, which would deepen its level or add one.", "HSE06 often makes so wide a gap too narrow, by a few tenths of an eV or, in the widest, by over 2 eV, so levels may lie further from one edge or both than is given, and one just inside the true gap may be missed."]}, "run_times": {"this_property": ["Our DFT code, r²SCAN single point (24 atoms, 25 k-points): 26 s on 4 vCPUs (AMD EPYC).", "Our DFT code, HSE06 single point with band energies (24 atoms, 25 k-points, bands at 2 k-points): 4.1 min on 16 vCPUs (AMD EPYC).", "Our DFT code, r²SCAN single point with band energies (24 atoms, 48 k-points, bands at 4 k-points): 36 s on 4 vCPUs (AMD EPYC).", "Our DFT code, r²SCAN DFPT Γ-point phonons, permittivity and Born charges with their ground state (24 atoms, 32 k-points, further k-points of its own for the field's response): 3.4 min on 16 vCPUs (AMD EPYC).", "pydefect, finite-size charge corrections, 15 runs: 2 to 6 s each on 4 vCPUs (AMD EPYC), summing to 47 s.", "Its runs, timed or not, include those on the perfect crystal, and the semilocal search for the defect's structures."]}}